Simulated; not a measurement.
{"material": "amorphous SiO₂/largely crystalline HfO₂ with an oxide layer of Na", "family": "dipole layers between amorphous silica and largely crystalline hafnia", "design": {"dopant": "Na", "codopant": null, "share": 50}, "added_cations_1e14_per_cm2": {"Na": 7.26}, "method": "Learned potentials made this structure. NEP89 quenched the two films, and PET-MAD relaxed them, and then, with every mass set to 25 u, melted the middle of the stack at 5000 K, held it at 3200 K for 4.5 ps, cooled it to 1400 K in 9 ps and then to 100 K, and relaxed it. r²SCAN at 500 eV (PAW, Γ point, dipole correction) then relaxed it for up to 12 steps, towards 0.12 eV/Å. Atoms tagged 0 stayed where the potentials put them, and those tagged 2 moved as one body. The undoped stacks' and crystalline oxides' values were calculated beforehand in the DFT code, with the same PAW files. A threshold shift is the vacuum step of a blank, which is the same stack with a layer of HfO₂, less this stack's.", "check_against_measurements": "This method missed its check: for six elements, differences between mean shifts were 0.32 V off, where 0.25 was allowed and predicting no change gives 0.44. That supports a large change's direction, and not its size. The other quantities are unchecked. No measured shift was compared for Na.", "limits": "There is no silicon channel, gate metal or fixed charge, and the layer was put at the interface by hand. The potentials have no explicit long-range electrostatics. PET-MAD's energies favour large dipoles more than r²SCAN's do, so it probably exaggerates differences between layers. The slab's free faces can set its gap. The melt's height is fixed by an assumed volume for each oxide, which the added thickness mostly repeats.", "note": "This is one small glass. Its step scatters from glass to glass by 0.6 to 1.2 V, depending on the layer, so only the mean of many is a prediction. A state's shares are as the DFT code divides it among the atoms, and another division would give other shares.", "zero_of_the_shifts": "The blank only adds HfO₂ to HfO₂, which should shift nothing, yet its vacuum step lies 0.26 ± 0.05 V from that of the stack with no layer, for an unknown cause. So the zero of these shifts is unsure by about that much, and those from the blank were mostly more negative than the measured ones.", "threshold_shift_of_all_cells_V": {"mean": -1.595, "standard_error": 0.097, "cells": 127, "mean_from_the_stack_with_no_layer": -1.33}, "r2SCAN": {"vacuum_step_hafnia_less_silica_eV": -0.712, "slab_gap_eV": 3.611, "highest_filled_state_shares": {"O": 0.93, "Si": 0.0, "Hf": 0.06, "Na": 0.01}, "lowest_empty_state_shares": {"O": 0.42, "Si": 0.0, "Hf": 0.58, "Na": 0.0}, "threshold_shift_V": -1.111, "largest_force_left_eV_per_angstrom": 0.082, "dopants": {"Na": {"effective_coordination_number": 4.12, "oxygen_bond_angstrom": 2.399, "share_of_its_oxygens_on_Si": 0.35, "share_of_its_oxygens_on_Hf": 0.74}}, "Si_O_Si_bridges": 45, "oxygens_on_one_Si": 6, "O_O_bonds": 0}, "structure_from_the_learned_potentials": {"cell_angstrom": [10.5, 10.5, 28.0], "elements": "O O Si O O O O O O Si Si Si Si O O Si O Si O O O Si Si O O Si O O Si O O O O Si O Si Si O O Si O O O O O O O O Si O O O Si O O O O Si Si Si Si O Si Si O O O O O Si O O Hf O O Hf O Hf Hf O O O Hf Hf O O Hf O Hf O Hf O O O Hf O Hf O O O O O Hf O O O O O O O O O O O O O O O O Hf O O Hf Hf O O O Hf O O Hf Hf O O O Hf O O Hf Hf O Hf Hf Hf O Na O Na Na O Na Na Na O Na Na", "tags": "110010010100100011101110111010101001111001101001011001010110000100111010212121212121211122222212111112212222111211112111111211222211222212212122111111111111", "positions_angstrom": [[0.271, 2.495, 10.381], [4.525, 8.297, 9.861], [0.344, 5.976, 6.129], [9.718, 9.804, 5.317], [2.724, 2.502, 9.222], [4.152, 6.838, 7.815], [7.251, 0.693, 5.201], [8.968, 3.45, 12.302], [0.529, 8.757, 7.436], [6.703, 9.486, 12.695], [0.458, 9.596, 8.808], [3.5, 6.407, 6.388], [5.514, 4.874, 11.524], [6.832, 5.11, 6.679], [0.654, 3.058, 7.86], [5.507, 4.121, 6.547], [6.952, 10.458, 9.665], [9.354, 8.709, 11.207], [7.842, 5.944, 8.877], [6.113, 8.684, 7.821], [1.066, 4.002, 12.247], [4.339, 2.928, 9.311], [8.333, 5.866, 10.392], [4.323, 5.068, 5.932], [0.289, 8.656, 11.963], [1.749, 9.342, 11.492], [6.058, 3.972, 12.82], [5.189, 3.599, 8.055], [1.116, 2.096, 9.028], [5.562, 2.706, 5.675], [7.13, 2.268, 11.106], [8.28, 10.356, 7.405], [5.878, 0.253, 12.055], [6.818, 10.139, 8.088], [4.544, 0.043, 5.285], [1.098, 4.077, 13.912], [7.41, 2.918, 12.607], [5.814, 8.242, 12.162], [9.607, 9.311, 9.708], [5.759, 1.071, 5.838], [3.595, 9.379, 7.436], [4.545, 6.166, 11.715], [4.917, 1.526, 9.89], [9.48, 6.137, 7.058], [7.546, 2.013, 13.871], [8.721, 3.647, 7.409], [3.735, 7.748, 5.426], [1.683, 9.229, 9.831], [0.486, 8.895, 5.802], [9.694, 4.961, 10.422], [8.681, 7.258, 11.08], [1.92, 6.02, 6.606], [4.563, 8.34, 8.24], [6.98, 5.301, 11.036], [1.916, 9.595, 5.357], [4.555, 3.949, 10.569], [0.292, 7.362, 5.232], [4.45, 7.786, 11.408], [6.232, 1.004, 10.669], [8.717, 0.44, 5.933], [3.476, 9.358, 5.807], [0.119, 4.393, 5.65], [10.071, 3.192, 6.644], [10.234, 3.731, 11.329], [9.642, 1.796, 5.932], [0.574, 0.648, 8.432], [3.03, 8.365, 11.962], [1.8, 0.3, 12.084], [7.097, 3.176, 18.333], [8.234, 5.179, 7.546], [8.263, 9.557, 12.11], [5.866, 0.78, 7.435], [6.641, 5.838, 21.272], [3.093, 3.242, 18.707], [4.893, 6.951, 20.981], [6.562, 8.302, 15.94], [6.64, 4.465, 22.744], [5.157, 2.721, 18.515], [1.394, 3.174, 22.372], [8.252, 6.522, 17.214], [3.143, 4.465, 22.743], [6.713, 9.496, 14.297], [8.393, 8.424, 22.368], [4.958, 9.756, 18.524], [1.395, 9.68, 20.785], [8.028, 9.095, 17.193], [1.289, 2.474, 18.94], [10.056, 3.312, 18.363], [3.141, 5.838, 21.269], [3.142, 9.715, 22.744], [10.142, 0.591, 21.268], [10.142, 4.468, 22.745], [3.143, 2.024, 22.799], [6.643, 7.274, 22.797], [1.663, 9.549, 18.693], [1.394, 4.429, 20.788], [9.208, 6.24, 15.348], [7.473, 6.8, 14.695], [10.058, 8.038, 15.373], [4.614, 2.12, 16.766], [1.435, 9.853, 16.734], [8.391, 4.429, 20.789], [8.393, 3.174, 22.372], [10.273, 8.556, 18.425], [10.143, 2.026, 22.796], [3.142, 7.274, 22.794], [4.893, 1.703, 20.981], [10.143, 7.277, 22.796], [4.891, 4.599, 17.368], [3.317, 8.452, 18.389], [8.87, 4.311, 16.262], [8.391, 9.679, 20.784], [9.718, 6.037, 19.21], [9.276, 0.917, 16.257], [6.821, 5.843, 19.174], [3.307, 5.95, 19.26], [8.392, 6.954, 20.98], [3.071, 0.522, 19.114], [6.218, 8.198, 18.724], [8.416, 4.639, 18.353], [0.191, 0.705, 19.062], [1.507, 2.415, 16.872], [10.077, 2.684, 16.217], [6.642, 0.588, 21.271], [2.61, 3.88, 14.492], [6.165, 0.798, 19.079], [10.142, 9.717, 22.738], [1.394, 8.424, 22.368], [4.892, 9.676, 20.787], [1.394, 1.706, 20.981], [8.336, 7.7, 18.806], [9.949, 9.52, 16.603], [4.893, 4.427, 20.786], [6.643, 2.024, 22.797], [6.643, 9.715, 22.743], [4.893, 8.422, 22.37], [2.036, 5.464, 16.713], [8.392, 1.705, 20.98], [3.142, 0.589, 21.272], [3.045, 3.9, 16.586], [1.392, 6.954, 20.979], [4.929, 6.42, 18.34], [10.142, 5.84, 21.272], [4.893, 3.173, 22.37], [5.262, 9.794, 16.578], [8.335, 1.216, 18.545], [0.286, 2.72, 14.382], [2.678, 7.48, 15.949], [6.47, 1.084, 15.534], [5.083, 7.042, 16.384], [2.761, 2.26, 11.981], [9.81, 0.962, 13.14], [6.014, 5.056, 15.182], [0.207, 5.353, 14.326], [1.288, 6.225, 18.566], [3.147, 0.614, 16.0]]}, "structure_after_r2SCAN": {"cell_angstrom": [10.5, 10.5, 28.0], "elements": "O O Si O O O O O O Si Si Si Si O O Si O Si O O O Si Si O O Si O O Si O O O O Si O Si Si O O Si O O O O O O O O Si O O O Si O O O O Si Si Si Si O Si Si O O O O O Si O O Hf O O Hf O Hf Hf O O O Hf Hf O O Hf O Hf O Hf O O O Hf O Hf O O O O O Hf O O O O O O O O O O O O O O O O Hf O O Hf Hf O O O Hf O O Hf Hf O O O Hf O O Hf Hf O Hf Hf Hf O Na O Na Na O Na Na Na O Na Na", "tags": "110010010100100011101110111010101001111001101001011001010110000100111010212121212121211122222212111112212222111211112111111211222211222212212122111111111111", "positions_angstrom": [[0.21, 2.429, 10.34], [4.502, 8.302, 9.85], [0.344, 5.976, 6.129], [9.718, 9.804, 5.317], [2.721, 2.487, 9.202], [4.152, 6.838, 7.815], [7.251, 0.693, 5.201], [8.91, 3.534, 12.203], [0.529, 8.757, 7.436], [6.721, 9.409, 12.662], [0.458, 9.596, 8.808], [3.5, 6.407, 6.388], [5.506, 4.861, 11.485], [6.832, 5.11, 6.679], [0.654, 3.058, 7.86], [5.507, 4.121, 6.547], [6.946, 10.434, 9.663], [9.384, 8.669, 11.184], [7.798, 6.01, 8.83], [6.113, 8.684, 7.821], [1.026, 4.073, 12.05], [4.335, 2.9, 9.301], [8.317, 5.854, 10.334], [4.323, 5.068, 5.932], [0.305, 8.715, 11.959], [1.79, 9.341, 11.486], [6.046, 3.934, 12.754], [5.189, 3.599, 8.055], [1.114, 2.086, 9.02], [5.562, 2.706, 5.675], [7.137, 2.223, 11.079], [8.28, 10.356, 7.405], [5.897, 0.211, 12.068], [6.818, 10.139, 8.088], [4.544, 0.043, 5.285], [1.018, 4.059, 13.711], [7.412, 2.917, 12.555], [5.816, 8.2, 12.093], [9.61, 9.262, 9.679], [5.759, 1.071, 5.838], [3.595, 9.379, 7.436], [4.521, 6.136, 11.679], [4.912, 1.5, 9.89], [9.48, 6.137, 7.058], [7.582, 2.037, 13.838], [8.721, 3.647, 7.409], [3.735, 7.748, 5.426], [1.687, 9.239, 9.826], [0.486, 8.895, 5.802], [9.63, 4.886, 10.224], [8.78, 7.182, 11.082], [1.92, 6.02, 6.606], [4.563, 8.34, 8.24], [6.961, 5.311, 10.986], [1.916, 9.595, 5.357], [4.553, 3.926, 10.543], [0.292, 7.362, 5.232], [4.435, 7.751, 11.382], [6.22, 0.965, 10.674], [8.717, 0.44, 5.933], [3.476, 9.358, 5.807], [0.119, 4.393, 5.65], [10.071, 3.192, 6.644], [10.178, 3.719, 11.206], [9.642, 1.796, 5.932], [0.574, 0.648, 8.432], [3.014, 8.3, 11.95], [1.954, 0.275, 12.103], [6.884, 2.92, 17.95], [8.234, 5.179, 7.546], [8.263, 9.511, 12.04], [5.866, 0.78, 7.435], [6.424, 5.526, 20.91], [2.868, 2.921, 18.43], [4.676, 6.64, 20.619], [6.457, 8.042, 15.825], [6.423, 4.153, 22.382], [4.947, 2.468, 18.226], [1.177, 2.863, 22.01], [7.969, 6.498, 16.851], [2.926, 4.154, 22.38], [6.799, 9.371, 14.248], [8.176, 8.113, 22.006], [4.741, 9.526, 18.165], [1.178, 9.368, 20.423], [7.914, 9.074, 17.09], [1.02, 2.256, 18.607], [9.762, 3.056, 18.015], [2.924, 5.526, 20.907], [2.925, 9.403, 22.382], [9.926, 0.28, 20.906], [9.925, 4.156, 22.382], [2.926, 1.713, 22.436], [6.426, 6.963, 22.434], [1.518, 9.256, 18.327], [1.177, 4.117, 20.426], [8.967, 6.126, 15.027], [7.237, 6.612, 14.363], [9.712, 7.962, 15.04], [4.392, 1.852, 16.489], [1.295, 9.599, 16.394], [8.174, 4.118, 20.427], [8.176, 2.862, 22.009], [10.165, 8.262, 18.104], [9.926, 1.715, 22.434], [2.925, 6.962, 22.432], [4.676, 1.391, 20.619], [9.926, 6.966, 22.434], [4.668, 4.353, 17.111], [3.157, 8.111, 18.05], [8.645, 4.224, 15.949], [8.174, 9.367, 20.422], [9.487, 5.784, 18.83], [9.189, 0.746, 15.813], [6.574, 5.58, 18.824], [3.054, 5.633, 18.925], [8.175, 6.642, 20.618], [2.922, 0.191, 18.776], [6.029, 7.963, 18.291], [8.145, 4.436, 17.992], [-0.012, 0.432, 18.679], [1.255, 2.25, 16.558], [9.844, 2.566, 15.874], [6.425, 0.277, 20.909], [2.542, 3.761, 14.225], [5.969, 0.53, 18.745], [9.925, 9.406, 22.375], [1.177, 8.113, 22.006], [4.675, 9.364, 20.425], [1.177, 1.394, 20.619], [8.212, 7.55, 18.533], [9.773, 9.383, 16.317], [4.676, 4.115, 20.424], [6.426, 1.713, 22.435], [6.426, 9.404, 22.381], [4.676, 8.11, 22.008], [1.853, 5.249, 16.428], [8.175, 1.394, 20.618], [2.925, 0.277, 20.91], [2.85, 3.678, 16.343], [1.175, 6.643, 20.617], [4.671, 6.21, 18.044], [9.924, 5.528, 20.91], [4.676, 2.862, 22.008], [5.054, 9.526, 16.235], [8.122, 0.979, 18.176], [0.187, 2.694, 14.101], [2.598, 7.255, 15.586], [6.312, 0.905, 15.33], [4.929, 6.78, 16.082], [2.774, 2.304, 12.073], [9.62, 0.791, 13.178], [5.812, 4.862, 14.985], [0.128, 5.327, 14.139], [1.065, 6.11, 18.215], [2.96, 0.374, 15.52]]}, "run_times": ["melt and quench of 2 cells with the learned potential PET-MAD, 64 runs (156 atoms): 2,113 to 5,849 s each on 4 vCPUs (AMD EPYC, Intel Xeon).", "r²SCAN relaxation, 127 runs (156 atoms): 108 to 734 s each on 16 vCPUs (AMD EPYC, Intel Xeon).", "HSE06 single point, 4 runs (156 atoms): 373 to 751 s each on 16 vCPUs (AMD EPYC, Intel Xeon)."]}